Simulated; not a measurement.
{"formula": "PaVO4", "space_group": "Cmmm", "property": "magnetocrystalline anisotropy and orbital moments", "method": {"name": "r²SCAN with spin–orbit coupling, in the projected form, self-consistently", "program": "dft", "known_error": "Our tests hardly cover such a crystal, and so don't give its error. r²SCAN has no unique form for spins that can tilt. On 60 random magnets with small cells, in the DFT code but with older PAW data and coarser k-meshes, the spin–orbit part in its multicollinear form, which we trust less, differed from the projected form's by a median of 21%, and had the other sign for 6."}, "notes": ["The anisotropy is for 0 K, and includes the dipolar energy.", "The remaining notes are on the crystal's structure and ground state.", "Few compounds of Pa have been made, so a missing competing phase is likelier than usual.", "r²SCAN can choose the wrong magnetic order, or give one to a crystal that really has none."], "caution": "Some of these results are doubtful; see the notes after them.", "structure": {"cell": {"a": 6.592, "b": 6.694, "c": 3.492}, "sites": [["Pa", "2a", 0, 0, 0], ["V", "2c", 0.5, 0, 0.5], ["O", "4h", 0.2055, 0, 0.5], ["O", "4i", 0, 0.3146, 0]], "relaxed_in": "r²SCAN", "starting_structure": "a calculated one from the Alexandria database"}, "values": {"anisotropy_constant_MJ_per_m3": 0.07, "anisotropy_energy_meV_per_magnetic_atom": 0.034, "easy_axis": "b", "hard_axis": "a", "direction_is_clear_of_the_known_error": false, "spin_magnetisation_T": 0.3}, "ground_state": {"method": "r²SCAN", "program": "dft", "energy_above_hull_meV_per_atom": 130, "magnetic_order": "ferromagnetic"}, "notes_on_the_results": {"notes": ["These values may be far off, even in sign, since it is an insulator whose V has 2 of one spin's d orbitals, and none of the other's, over 80% full.", "The anisotropy is from self-consistent runs with spin–orbit coupling, which is too strong in a 5f shell for second variation. In r²SCAN, without the coupling, the spin moments within atomic spheres are Pa 0.05, V 1.49 μB. Without spin–orbit coupling, and on a rough k-mesh, the gap is about 0.3 eV. With the coupling, the narrowest in the self-consistent runs is 0.34 eV.", "The easiest direction comes out as b. Spins along c cost 0.0337 meV per magnetic atom more, and along a, the hardest, 0.0770. The barrier between the first two is K = 0.070 MJ/m³. K is less than semilocal functionals usually miss by in an insulator, so which direction is easier isn't settled.", "The anisotropy field 2|K|/M would be 0.58 T and the hardness 0.98, but no field, magnetic hardness or energy product is given as a value, since K's sign isn't settled.", "None of our tests against measurement had a 5f shell with so small a moment, or none.", "The dipolar part is summed over the spin density of the run without spin–orbit coupling. It leaves out each atom's field on itself, taking an atom to be all the points that lie nearest to it. With touching spheres as the atoms, it would be −0.006 meV per magnetic atom, in place of −0.010.", "In its projected form, r²SCAN sees the spin density only along the direction that is being tested, so a tilt of the spins away from that direction has no exchange field.", "The finest k-mesh has 686 points, with a smearing of 0.05 eV. The directions are compared by their free energies at that smearing. The PAW data and the cutoff, of 594 eV, are the defaults of the DFT code.", "The remaining notes are on the crystal's structure and ground state.", "The crystal lies 130 meV per atom above another structure of this formula, one from our own calculations in space group P2/c.", "Without a U, the gap in r²SCAN of a compound with moments on an open d shell can be several times too narrow."]}, "run_times": {"this_property": ["r²SCAN single point (6 atoms, 216 k-points, spin-polarised): 8 s on 8 vCPUs (Intel Xeon).", "NumPy and SciPy, dipolar sum over the spin density: 2 s on 8 vCPUs (Intel Xeon).", "r²SCAN+SOC single point, 6 runs (6 atoms, non-collinear): from 12 s (216 k-points) to 29 s (686 k-points) on 8 vCPUs (Intel Xeon), summing to 2.0 min.", "Together these used 17 vCPU-minutes."]}}